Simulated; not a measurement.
{"formula": "PrAsSe", "space_group": "P4/nmm", "property": "electric field gradients and quadrupole couplings", "method": {"name": "r²SCAN", "program": "our DFT code", "known_error": "These runs use's own PAW data, which differ from the ground state's."}, "notes": ["The gradients are for atoms at rest. Vzz is the tensor's principal value of largest size. A coupling is the size of eQVzz/h, for the isotope's tabulated quadrupole moment Q (Stone, IAEA, INDC(NDS)-0833, 2021).", "In our tests on five metals of lanthanides with 4f in the core, each relaxed in both codes, our DFT code's and VASP's gradients at atoms other than the lanthanide and Pt differed by up to a quarter, and small ones and their asymmetries by more.", "Any hyperfine field from the 4f moments of Pr is left out.", "The remaining notes are on the crystal's structure and ground state.", "Pr is calculated as trivalent, with its 4f electrons held in the core, so their moment and levels are left out. Its PAW file is pslibrary's, regenerated with an added f projector that was set by agreement with VASP."], "caution": "Some of these results are doubtful; see the notes after them.", "values": {"sites": {"Pr": {"Vzz_1e21_V_per_m2": null}, "As": {"Vzz_1e21_V_per_m2": -36.4, "asymmetry": 0.0, "Vzz_axis": "along c", "isotope": "75As", "quadrupole_coupling_size_MHz": 274, "highest_NQR_line_MHz": 137}, "Se": {"Vzz_1e21_V_per_m2": -3.7, "asymmetry": 0.0}}}, "structure": {"origin_choice": 2, "cell": {"a": 4.028, "c": 9.133}, "sites": [["Pr", "2c", 0.25, 0.25, 0.2781], ["As", "2a", 0.75, 0.25, 0], ["Se", "2c", 0.25, 0.25, 0.6247]], "relaxed_in": "r²SCAN", "starting_structure": "a calculated one from the Materials Project"}, "ground_state": {"method": "r²SCAN", "program": "our DFT code", "energy_above_hull_meV_per_atom": null, "magnetic_order_without_4f_moments": "none"}, "notes_on_the_results": {"notes": ["In 10²¹ V/m², Vzz comes out as +4.4 (asymmetry 0.00) at Pr. That isn't given as a value, since the 4f electrons are frozen as a round shell, which leaves out their own gradient.", "By Löwdin's projections in our DFT code, As's p orbital along the axis of Vzz holds 1.48 electrons, and the two across it 0.98 each on average. These counts move charge from anions to cations, so they compare only between sites with like neighbours, and to about 0.03 electron. In our tests such counts followed large changes of a gradient, but not always those of about 10%.", "At Se, a coarser mesh of k-points may change the gradient by up to a quarter, or by 0.04 × 10²¹ V/m² where it is small.", "The remaining notes are on the crystal's structure and ground state.", "We don't give the energy above the hull, which is in doubt."]}, "run_times": {"this_property": ["Our DFT code, r²SCAN single point with electric field gradients (6 atoms, 2,700 k-points): 1.9 min on 4 vCPUs (Intel Xeon).", "Our DFT code, r²SCAN single point with electric field gradients on a coarser k-mesh as a check (6 atoms, 1,210 k-points): 45 s on 4 vCPUs (Intel Xeon).", "Our DFT code, r²SCAN single point (6 atoms, 256 k-points): 10 s on 4 vCPUs (AMD EPYC).", "Together these used 11 vCPU-minutes."]}}